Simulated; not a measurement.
{"formula": "Gd2S3", "space_group": "Pnma", "property": "magnetic ordering temperature, exchange couplings and magnons", "method": {"name": "r²SCAN fit to collinear orders' energies, with a classical Monte Carlo", "program": "The DFT code and UppASD 6.0.2", "known_error": "Our tests had too few crystals with such spins to give its error."}, "notes": ["The couplings are from the energies of collinear orders, with the relaxed crystal held. 23 runs were made, in cells of up to 40 atoms. The k-meshes have 12 to 24 points.", "The magnons are from linear spin-wave theory without anisotropy.", "The Curie–Weiss temperature is much rougher than an ordering temperature, and can have the wrong sign where couplings compete.", "A coupling's neighbours are the number of such pairs that an atom of its first site has, on average.", "The model lacks the coupling between spins two steps apart along a row of neighbours that repeats every 3.94 Å. Where other fits of ours had such a coupling, it made 23 of 149 otherwise stable orders unstable, so a spiral isn't ruled out for the crystal.", "With the same couplings, quantum spins S would have mean-field and Curie–Weiss temperatures (S + 1)/S times as large as these classical ones.", "The model leaves out the spins' dipolar energy, which matters where they order at a few kelvin.", "An element's sites are numbered as they come in the structure.", "The remaining notes are on the crystal's structure and ground state.", "r²SCAN can choose the wrong magnetic order, or give one to a crystal that really has none."], "values": {"neel_temperature_K": 11, "mean_field_temperature_K": 16, "curie_weiss_temperature_K": -17, "model_keeps_the_order": true, "magnon_bandwidth_meV": 1.5, "fastest_magnon_speed_km_per_s": 0.43, "slowest_magnon_speed_km_per_s": 0.3, "mean_spins_with_what_they_induce_μB": {"Gd1": 7.0, "Gd2": 7.0}, "chief_couplings": [{"pair": "Gd1–Gd2", "distance_Å": 3.9, "neighbours": 1, "spins": "opposed", "J_meV": -0.6}, {"pair": "Gd1–Gd2", "distance_Å": 4.36, "neighbours": 2, "spins": "parallel", "J_meV": 0.21}, {"pair": "Gd1–Gd2", "distance_Å": 4.39, "neighbours": 2, "spins": "opposed", "J_meV": -0.17}, {"pair": "Gd1–Gd2", "distance_Å": 5.4, "neighbours": 2, "spins": "parallel", "J_meV": -0.05}, {"pair": "Gd1–Gd2", "distance_Å": 5.54, "neighbours": 2, "spins": "opposed", "J_meV": -0.42}, {"pair": "Gd1–Gd2", "distance_Å": 5.87, "neighbours": 1, "spins": "parallel", "J_meV": -0.57}, {"pair": "Gd1–Gd1", "distance_Å": 3.94, "neighbours": 2, "spins": "opposed", "J_meV": -0.53}, {"pair": "Gd1–Gd1", "distance_Å": 5.57, "neighbours": 4, "spins": "opposed", "J_meV": -0.6}, {"pair": "Gd2–Gd2", "distance_Å": 3.94, "neighbours": 2, "spins": "parallel", "J_meV": -0.29}, {"pair": "Gd2–Gd2", "distance_Å": 4.19, "neighbours": 2, "spins": "opposed", "J_meV": -0.68}, {"pair": "Gd2–Gd2", "distance_Å": 4.58, "neighbours": 2, "spins": "opposed", "J_meV": 0.21}]}, "measured": ["The measured magnetic order is antiferromagnetic, by neutron diffraction, at low temperature (quoted by the paper “Successive weak-ferromagnetic transitions in α-Sm₂S₃”).", "The measured Néel temperature is 9.9 K (quoted by the paper “Successive weak-ferromagnetic transitions in α-Sm₂S₃”).", "A real order can be non-collinear, or repeat over a longer distance than any of the few arrangements that are calculated.", "Measured: Curie-Weiss temperature -8 K.", "Measured: Néel temperature 9.9 K (α)."], "structure": {"cell": {"a": 7.373, "b": 3.939, "c": 15.319}, "sites": [["Gd", "4c", 0.1412, 0.25, 0.2048], ["Gd", "4c", 0.2657, 0.25, 0.9572], ["S", "4c", 0.0107, 0.25, 0.3922], ["S", "4c", 0.1504, 0.25, 0.7813], ["S", "4c", 0.3754, 0.25, 0.5677]], "relaxed_in": "r²SCAN", "starting_structure": "a measured one from the Crystallography Open Database"}, "ground_state": {"method": "r²SCAN", "program": "dft", "energy_above_hull_meV_per_atom": 0, "magnetic_order": "antiferromagnetic"}, "notes_on_the_results": {"notes": ["They are fitted to E = −Σ J e·e over pairs of unit vectors, so a positive J favours parallel spins. There are 16 couplings, out to 7.3 Å, which take in those of longer bonds. Of the couplings, 5 are too small to tell from none, and taken as none. The fit has no separate term for 4 bonds within that reach. The fit misses the energies by 0.04 meV per spin, where those energies span 4.0 meV per spin.", "All of one atom's couplings add up to: Gd1 +5.02, Gd2 +1.90 meV. In such a sum each counts as positive where it favours this order. In the model, parallel spins lie 4.0 meV per spin above this order, with the structure held.", "In the model this order is stable against every small turn, so no spiral, canting or other order lies lower.", "The remaining notes are on the crystal's structure and ground state.", "At its size, the gap in r²SCAN is typically 20 to 40% too narrow, by our tests, and can be under half the real one."]}, "run_times": {"this_property": ["r²SCAN single point, 10 runs (20 atoms, 24 k-points, spin-polarised): 29 to 78 s each on 4 vCPUs (AMD EPYC), summing to 6.8 min.", "r²SCAN single point, 13 runs (40 atoms, spin-polarised): from 20 s to 54 s (both of those: 18 k-points) on 16 vCPUs (AMD EPYC), summing to 6.9 min.", "UppASD, classical Heisenberg Monte Carlo temperature scan with the model's ground state and spin waves (8 spins and 64 couplings per cell, supercells of some thousands of spins): 22 s on 16 vCPUs (Intel Xeon).", "Together these used 2.4 vCPU-hours."]}}